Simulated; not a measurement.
{"formula": "Ba4InI2Br", "space_group": "P2/m", "property": "band gap", "method": {"name": "HSE06, without phonons or spin–orbit coupling, but for the values that name the coupling", "program": "dft", "known_error": "In our tests HSE06 closed several narrow gaps, of up to 0.3 eV, and an optical one of 0.75 eV. A zero can also be false where the real crystal has a lower symmetry."}, "notes": ["The calculation keeps the crystal's symmetry, so it could miss a gap that needs orbitals or charges to order, or atoms to pair."], "values": {"band_gap_eV": 0.0, "band_gap_with_spin_orbit_eV": 0.0}, "structure": {"cell": {"a": 8.472, "b": 4.765, "c": 8.864, "beta": 108.08}, "sites": [["Ba", "2m", 0.2521, 0, 0.7721], ["Ba", "2n", 0.2429, 0.5, 0.2331], ["In", "1a", 0, 0, 0], ["I", "1f", 0, 0.5, 0.5], ["I", "1g", 0.5, 0, 0.5], ["Br", "1e", 0.5, 0.5, 0]], "relaxed_in": "r²SCAN+rVV10", "starting_structure": "a calculated one from the Alexandria database"}, "ground_state": {"method": "r²SCAN+rVV10", "program": "dft", "energy_above_hull_meV_per_atom": 44, "band_gap_eV": 0.0, "band_gap_with_spin_orbit_eV": 0.0, "magnetic_order": "none"}, "notes_on_the_results": {"notes": ["When HSE06 is made self-consistent with spin–orbit coupling, there is still no gap."]}, "run_times": {"this_property": ["HSE06 single point with band energies (8 atoms, 50 k-points, bands at 12 k-points): 30 s on 16 vCPUs (Intel Xeon).", "r²SCAN+SOC single point with band energies (8 atoms, 80 k-points, with a search for the band edges over many further k-points): 78 s on 16 vCPUs (Intel Xeon).", "HSE06+SOC single point with band energies (8 atoms, 50 k-points, bands at 4 k-points): 3.7 min on 32 vCPUs (Intel Xeon).", "r²SCAN single point (8 atoms, 32 k-points): 9 s on 4 vCPUs (Intel Xeon).", "r²SCAN single point (8 atoms, 280 k-points): 13 s on 16 vCPUs (Intel Xeon).", "r²SCAN single point with band energies (8 atoms, 140 k-points, bands at 216 k-points): 23 s on 16 vCPUs (Intel Xeon).", "Together these used 2.6 vCPU-hours."]}}